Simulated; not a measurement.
{"formula": "C6H16N4O6", "space_group": "P2_1/c", "property": "orbital make-up of the electronic states", "method": {"name": "r²SCAN+rVV10, with Löwdin's projections of the states", "program": "our DFT code", "known_error": "In our tests on 61 crystals, our DFT code and VASP agreed within 0.05 eV on a centre and 1 point on a share nine times in ten, but another choice of orbitals often changes a share by 10 to 60% of itself, and typically moves a centre by 0.1 eV, or by 0.3 for an early metal's d and 0.7 for a metal's p."}, "notes": ["Our DFT code projects the states on free atoms' orbitals, made orthogonal by Löwdin's method, and our own script averages over energy, so counts and shares are approximate.", "A shell's centre is the mean energy of the middle 80% of its filled states, over all its element's atoms, and its marks are the means around their 10% and 90% points. Its count includes its share of the bonds, so a formally empty shell has one too.", "Energies are from the valence-band top, and states are counted down to −12 eV. A shell may have gaps between its marks, so its centre is a mean and needn't be a level. Weight in a distant band can pull a mark far out, and the centre too.", "The shares of the highest filled and the lowest empty state are means over any states that are degenerate with them. Those within 0.3 eV can differ, since a flatter band nearby can outweigh that state.", "The rest of the states lies in shells that aren't named, such as most elements' outer s, or in no orbital, as between the atoms.", "The remaining notes are on the crystal's structure and ground state.", "In a crystal of molecules, the gap in r²SCAN+rVV10 was typically 35 to 45% narrower than by G₀W₀ in our tests."], "caution": "Some of these results are doubtful; see the notes after them.", "structure": {"cell": {"a": 6.938, "b": 9.831, "c": 8.209, "beta": 117.59}, "sites": [["C", "4e", 0.145, 0.1177, 0.0353], ["C", "4e", 0.219, 0.5115, 0.6486], ["C", "4e", 0.3307, 0.1853, 0.018], ["H", "4e", 0.0311, 0.0224, 0.7807], ["H", "4e", 0.0889, 0.6742, 0.7236], ["H", "4e", 0.071, 0.188, 0.0932], ["H", "4e", 0.2924, 0.5823, 0.591], ["H", "4e", 0.2723, 0.2271, 0.4269], ["H", "4e", 0.3367, 0.4881, 0.7901], ["H", "4e", 0.4088, 0.1143, 0.9648], ["H", "4e", 0.45, 0.2228, 0.1518], ["O", "4e", 0.1373, 0.6349, 0.2336], ["O", "4e", 0.2358, 0.0333, 0.618], ["O", "4e", 0.2614, 0.674, 0.0386], ["N", "4e", 0.0328, 0.5837, 0.6528], ["N", "4e", 0.2119, 0.5911, 0.1279]], "relaxed_in": "r²SCAN+rVV10", "starting_structure": "a measured one from the Crystallography Open Database"}, "values": {"filled_shells": {"C 2p": {"electrons_per_atom": 3.0, "centre_eV": -4.81, "lower_mark_eV": -8.6, "upper_mark_eV": -3.0}, "H 1s": {"electrons_per_atom": 0.6, "centre_eV": -5.54, "lower_mark_eV": -10.7, "upper_mark_eV": -3.0}, "O 2p": {"electrons_per_atom": 4.5, "centre_eV": -2.9, "lower_mark_eV": -8.0, "upper_mark_eV": -0.3}, "N 2p": {"electrons_per_atom": 2.7, "centre_eV": -7.38, "lower_mark_eV": -9.8, "upper_mark_eV": -3.9}}, "shares_within_0.3_eV_of_the_valence_band_top_percent": {"O 2p": 97, "N 2p": 1, "C 2p": 1, "the rest": 1}, "shares_within_0.3_eV_of_the_conduction_band_bottom_percent": {"O 2p": 55, "N 2p": 38, "H 1s": 2, "C 2p": 1, "the rest": 5}, "shares_of_the_highest_filled_state_percent": {"O 2p": 95, "N 2p": 2, "C 2p": 2, "the rest": 1}, "shares_of_the_lowest_empty_state_percent": {"O 2p": 54, "N 2p": 37, "H 1s": 3, "C 2p": 1, "the rest": 5}}, "ground_state": {"method": "r²SCAN+rVV10", "program": "our DFT code", "energy_above_hull_meV_per_atom": 377, "magnetic_order": "none"}, "notes_on_the_results": {"notes": ["What a shell has below the lowest energy that is counted, as in the 2s bands of N, O and F, is left out, so its count can be short. That limit may run through a band here, so the marks and centres of H 1s may depend on it.", "The remaining notes are on the crystal's structure and ground state.", "Its volume ends 6% smaller than in the measured structure from which it began. The calculation leaves out thermal and zero-point expansion."]}, "run_times": {"this_property": ["Our DFT code, r²SCAN+rVV10 single point with density of states (64 atoms, 48 k-points, 432-point k-mesh for the density of states): 1.8 min on 16 vCPUs (Intel Xeon)."]}}